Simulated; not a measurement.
{"formula": "KHSiO3", "space_group": "Cmce", "property": "lattice thermal conductivity", "of": {"temperature_K": 300}, "method": {"name": "harmonic phonons by finite displacements in r²SCAN", "program": "Our DFT code for the forces and phonopy 4.13 for the interpolation, with our own scripts for the force constants and sums", "known_error": "In our tests of r²SCAN, 11 of 136 crystals with a measured structure had an imaginary mode, and in 7 crystals whose lowest mode was at 20i to 73i cm⁻¹, VASP's lay within 9 cm⁻¹ of it."}, "notes": ["Wavevectors q are in the reciprocal axes of the conventional cell.", "The remaining notes are on the crystal's structure and ground state.", "The gap in r²SCAN is typically 20 to 30% too narrow, by our tests."], "caution": "Some of these results are doubtful; see the notes after them.", "values": {"conductivity_W_per_m_K": null}, "structure": {"cell": {"a": 11.537, "b": 9.622, "c": 11.221}, "sites": [["K", "8e", 0.25, 0.2378, 0.25], ["K", "8f", 0, 0.1806, 0.5424], ["H", "8c", 0.25, 0.25, 0], ["H", "8f", 0, 0.1659, 0.3092], ["Si", "8d", 0.1976, 0, 0], ["Si", "8f", 0, 0.0161, 0.8152], ["O", "8f", 0, 0.0606, 0.3149], ["O", "8f", 0, 0.1789, 0.8004], ["O", "16g", 0.1131, 0.0469, 0.1122], ["O", "16g", 0.2273, 0.1346, 0.5339]], "relaxed_in": "r²SCAN", "starting_structure": "a measured one from the Crystallography Open Database"}, "ground_state": {"method": "r²SCAN", "program": "our DFT code", "energy_above_hull_meV_per_atom": 0, "magnetic_order": "none"}, "notes_on_the_results": {"notes": ["No conductivity was calculated, since the Boltzmann equation needs every phonon to be real.", "There are imaginary modes at 6 of the 6 wavevectors that were calculated. The lowest calculated mode is 798i cm⁻¹ at the zone-boundary point q = (1, 0, 0). It has 83% of its kinetic energy on H, and moves the atoms mostly along b. H moves furthest. So the crystal would distort at 0 K, unless zero-point motion prevents it. Heat can make such a structure stable, which harmonic phonons can't show."]}, "run_times": {"this_property": ["Our DFT code, r²SCAN single point (48 atoms, 24 k-points): 39 s on 4 vCPUs (AMD EPYC).", "Our DFT code, r²SCAN single point, 185 runs: from 12 s (48 atoms, 24 k-points) to 35 s (96 atoms, 12 k-points) on 16 vCPUs (AMD EPYC), summing to 72 min.", "Our DFT code, r²SCAN DFPT permittivity and Born charges with their ground state (48 atoms, 16 k-points, further k-points of its own for the field's response): 43 s on 16 vCPUs (AMD EPYC).", "phonopy, phonon spectrum and thermal properties from given force constants (48 atoms): 15 s on 4 vCPUs (AMD EPYC).", "phonopy, phonon density of states from given force constants (48 atoms): 6 s on 4 vCPUs (AMD EPYC).", "Together these used 20 vCPU-hours."]}}